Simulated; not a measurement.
{"formula": "Na3Th(PO4)(P2O7)", "space_group": "P-1", "property": "infrared spectrum", "method": {"name": "r²SCAN, from the harmonic vibrations at Γ and the Born charges", "program": "dft", "known_error": "In our tests of r²SCAN on 200 measured infrared and Raman lines of 41 crystals, half of the frequencies were within 1.6% and nine in ten within 7%, soft ones worst, but no intensity was compared with a measurement."}, "notes": ["By symmetry, the optical modes are 54Ag, seen in Raman spectra alone; and 51Au, seen in infrared spectra alone.", "Only a few kinds of bond are examined in naming a mode's motion, so it may also stretch others.", "The lines are at their harmonic, transverse frequencies. Stability away from Γ wasn't calculated. Intensities are areas, averaged over directions and for a mole of the formula as it's written. A relative one has the largest as 100, and is null where symmetry forbids the line. Only the main shares of the kinetic energy are given.", "The values leave out spin–orbit coupling.", "The remaining notes are on the crystal's structure and ground state.", "The gap in r²SCAN is typically 20 to 30% too narrow, by our tests."], "values": {"infrared_active_lines": 51, "strongest_line_cm-1": 900, "its_intensity_km_per_mol": 1628, "total_intensity_km_per_mol": 12222, "highest_polar_longitudinal_frequency_cm-1": 1234, "lines": [{"frequency_cm-1": 49, "symmetry": "Ag", "relative_intensity": null, "raman_active": true, "kinetic_energy": "O 37%, Na 33%, Th 18%"}, {"frequency_cm-1": 67, "symmetry": "Ag", "relative_intensity": null, "raman_active": true, "kinetic_energy": "Th 43%, O 27%, Na 20%"}, {"frequency_cm-1": 70, "symmetry": "Au", "relative_intensity": 0, "raman_active": false, "kinetic_energy": "Na 62%, O 23%"}, {"frequency_cm-1": 74, "symmetry": "Ag", "relative_intensity": null, "raman_active": true, "kinetic_energy": "Th 41%, O 25%, Na 23%"}, {"frequency_cm-1": 77, "symmetry": "Au", "relative_intensity": 7, "raman_active": false, "kinetic_energy": "Na 39%, O 39%"}, {"frequency_cm-1": 84, "symmetry": "Ag", "relative_intensity": null, "raman_active": true, "kinetic_energy": "O 42%, Na 38%"}, {"frequency_cm-1": 84, "symmetry": "Au", "relative_intensity": 4, "raman_active": false, "kinetic_energy": "Na 53%, O 33%"}, {"frequency_cm-1": 91, "symmetry": "Ag", "relative_intensity": null, "raman_active": true, "kinetic_energy": "Na 52%, Th 23%, O 19%"}, {"frequency_cm-1": 93, "symmetry": "Au", "relative_intensity": 3, "raman_active": false, "kinetic_energy": "Na 64%, O 26%"}, {"frequency_cm-1": 100, "symmetry": "Ag", "relative_intensity": null, "raman_active": true, "kinetic_energy": "O 58%, Th 22%, P 16%"}, {"frequency_cm-1": 103, "symmetry": "Au", "relative_intensity": 3, "raman_active": false, "kinetic_energy": "Na 42%, O 29%, Th 23%"}, {"frequency_cm-1": 113, "symmetry": "Ag", "relative_intensity": null, "raman_active": true, "kinetic_energy": "Na 35%, O 29%, Th 27%"}, {"frequency_cm-1": 116, "symmetry": "Ag", "relative_intensity": null, "raman_active": true, "kinetic_energy": "O 44%, Na 33%"}, {"frequency_cm-1": 123, "symmetry": "Au", "relative_intensity": 1, "raman_active": false, "kinetic_energy": "O 55%, Na 25%"}, {"frequency_cm-1": 123, "symmetry": "Ag", "relative_intensity": null, "raman_active": true, "kinetic_energy": "O 50%, Th 23%, Na 18%"}, {"frequency_cm-1": 124, "symmetry": "Au", "relative_intensity": 2, "raman_active": false, "kinetic_energy": "O 42%, Na 39%"}, {"frequency_cm-1": 127, "symmetry": "Ag", "relative_intensity": null, "raman_active": true, "kinetic_energy": "O 44%, Na 33%"}, {"frequency_cm-1": 135, "symmetry": "Au", "relative_intensity": 0, "raman_active": false, "kinetic_energy": "Na 54%, O 34%"}, {"frequency_cm-1": 137, "symmetry": "Ag", "relative_intensity": null, "raman_active": true, "kinetic_energy": "Na 59%, O 33%"}, {"frequency_cm-1": 143, "symmetry": "Au", "relative_intensity": 5, "raman_active": false, "kinetic_energy": "O 56%, Na 28%"}, {"frequency_cm-1": 150, "symmetry": "Au", "relative_intensity": 9, "raman_active": false, "kinetic_energy": "Na 45%, O 38%"}, {"frequency_cm-1": 152, "symmetry": "Au", "relative_intensity": 10, "raman_active": false, "kinetic_energy": "O 56%, Na 26%"}, {"frequency_cm-1": 155, "symmetry": "Ag", "relative_intensity": null, "raman_active": true, "kinetic_energy": "Na 47%, O 36%"}, {"frequency_cm-1": 160, "symmetry": "Ag", "relative_intensity": null, "raman_active": true, "kinetic_energy": "Na 49%, O 40%"}, {"frequency_cm-1": 163, "symmetry": "Ag", "relative_intensity": null, "raman_active": true, "kinetic_energy": "Na 47%, O 42%"}, {"frequency_cm-1": 166, "symmetry": "Au", "relative_intensity": 0, "raman_active": false, "kinetic_energy": "O 51%, Na 39%"}, {"frequency_cm-1": 169, "symmetry": "Ag", "relative_intensity": null, "raman_active": true, "kinetic_energy": "Na 42%, O 39%"}, {"frequency_cm-1": 169, "symmetry": "Au", "relative_intensity": 17, "raman_active": false, "kinetic_energy": "O 50%, Na 18%, P 17%"}, {"frequency_cm-1": 179, "symmetry": "Au", "relative_intensity": 8, "raman_active": false, "kinetic_energy": "O 48%, Na 32%"}, {"frequency_cm-1": 180, "symmetry": "Ag", "relative_intensity": null, "raman_active": true, "kinetic_energy": "Na 65%, O 24%"}, {"frequency_cm-1": 185, "symmetry": "Ag", "relative_intensity": null, "raman_active": true, "kinetic_energy": "Na 62%, O 26%"}, {"frequency_cm-1": 190, "symmetry": "Ag", "relative_intensity": null, "raman_active": true, "kinetic_energy": "O 56%, Na 30%"}, {"frequency_cm-1": 196, "symmetry": "Au", "relative_intensity": 10, "raman_active": false, "kinetic_energy": "Na 59%, O 32%"}, {"frequency_cm-1": 198, "symmetry": "Ag", "relative_intensity": null, "raman_active": true, "kinetic_energy": "O 70%"}, {"frequency_cm-1": 200, "symmetry": "Au", "relative_intensity": 5, "raman_active": false, "kinetic_energy": "Na 56%, O 37%"}, {"frequency_cm-1": 201, "symmetry": "Au", "relative_intensity": 3, "raman_active": false, "kinetic_energy": "O 61%, Na 22%, P 15%"}, {"frequency_cm-1": 204, "symmetry": "Ag", "relative_intensity": null, "raman_active": true, "kinetic_energy": "O 62%, Na 22%"}, {"frequency_cm-1": 212, "symmetry": "Au", "relative_intensity": 14, "raman_active": false, "kinetic_energy": "O 59%, Th 15%"}, {"frequency_cm-1": 214, "symmetry": "Ag", "relative_intensity": null, "raman_active": true, "kinetic_energy": "O 67%, Na 23%"}, {"frequency_cm-1": 217, "symmetry": "Au", "relative_intensity": 3, "raman_active": false, "kinetic_energy": "O 69%, Na 21%"}, {"frequency_cm-1": 225, "symmetry": "Ag", "relative_intensity": null, "raman_active": true, "kinetic_energy": "O 67%, Na 25%"}, {"frequency_cm-1": 227, "symmetry": "Ag", "relative_intensity": null, "raman_active": true, "kinetic_energy": "O 63%, Na 21%"}, {"frequency_cm-1": 230, "symmetry": "Au", "relative_intensity": 3, "raman_active": false, "kinetic_energy": "O 82%", "motion": "turns P₂O₇ groups"}, {"frequency_cm-1": 237, "symmetry": "Au", "relative_intensity": 2, "raman_active": false, "kinetic_energy": "O 82%"}, {"frequency_cm-1": 247, "symmetry": "Au", "relative_intensity": 5, "raman_active": false, "kinetic_energy": "O 47%, Na 44%"}, {"frequency_cm-1": 254, "symmetry": "Ag", "relative_intensity": null, "raman_active": true, "kinetic_energy": "O 57%, Na 36%"}, {"frequency_cm-1": 256, "symmetry": "Ag", "relative_intensity": null, "raman_active": true, "kinetic_energy": "O 74%"}, {"frequency_cm-1": 260, "symmetry": "Au", "relative_intensity": 12, "raman_active": false, "kinetic_energy": "O 53%, Na 38%"}, {"frequency_cm-1": 265, "symmetry": "Ag", "relative_intensity": null, "raman_active": true, "kinetic_energy": "O 54%, Na 33%"}, {"frequency_cm-1": 279, "symmetry": "Ag", "relative_intensity": null, "raman_active": true, "kinetic_energy": "O 74%"}, {"frequency_cm-1": 284, "symmetry": "Au", "relative_intensity": 12, "raman_active": false, "kinetic_energy": "O 77%", "motion": "stretches Th–O"}, {"frequency_cm-1": 326, "symmetry": "Au", "relative_intensity": 0, "raman_active": false, "kinetic_energy": "O 86%", "motion": "bends P₂O₇ groups"}, {"frequency_cm-1": 335, "symmetry": "Ag", "relative_intensity": null, "raman_active": true, "kinetic_energy": "O 86%", "motion": "bends P₂O₇ groups"}, {"frequency_cm-1": 346, "symmetry": "Ag", "relative_intensity": null, "raman_active": true, "kinetic_energy": "O 89%", "motion": "bends P₂O₇ groups"}, {"frequency_cm-1": 348, "symmetry": "Au", "relative_intensity": 2, "raman_active": false, "kinetic_energy": "O 81%, P 15%", "motion": "bends P₂O₇ groups"}, {"frequency_cm-1": 360, "symmetry": "Au", "relative_intensity": 2, "raman_active": false, "kinetic_energy": "O 90%", "motion": "bends P₂O₇ groups"}, {"frequency_cm-1": 366, "symmetry": "Ag", "relative_intensity": null, "raman_active": true, "kinetic_energy": "O 84%, P 16%", "motion": "bends P₂O₇ groups"}, {"frequency_cm-1": 376, "symmetry": "Ag", "relative_intensity": null, "raman_active": true, "kinetic_energy": "O 95%", "motion": "bends PO₄ groups"}, {"frequency_cm-1": 386, "symmetry": "Au", "relative_intensity": 0, "raman_active": false, "kinetic_energy": "O 98%", "motion": "bends PO₄ groups"}, {"frequency_cm-1": 432, "symmetry": "Ag", "relative_intensity": null, "raman_active": true, "kinetic_energy": "O 97%", "motion": "bends P₂O₇ groups"}, {"frequency_cm-1": 432, "symmetry": "Au", "relative_intensity": 6, "raman_active": false, "kinetic_energy": "O 97%", "motion": "bends P₂O₇ groups"}, {"frequency_cm-1": 476, "symmetry": "Ag", "relative_intensity": null, "raman_active": true, "kinetic_energy": "O 92%", "motion": "bends PO₄ groups"}, {"frequency_cm-1": 479, "symmetry": "Au", "relative_intensity": 9, "raman_active": false, "kinetic_energy": "O 89%"}, {"frequency_cm-1": 486, "symmetry": "Au", "relative_intensity": 4, "raman_active": false, "kinetic_energy": "O 92%"}, {"frequency_cm-1": 487, "symmetry": "Ag", "relative_intensity": null, "raman_active": true, "kinetic_energy": "O 90%", "motion": "bends P₂O₇ groups"}, {"frequency_cm-1": 496, "symmetry": "Ag", "relative_intensity": null, "raman_active": true, "kinetic_energy": "O 70%, P 30%", "motion": "bends P₂O₇ groups"}, {"frequency_cm-1": 496, "symmetry": "Au", "relative_intensity": 23, "raman_active": false, "kinetic_energy": "O 73%, P 27%", "motion": "bends P₂O₇ groups"}, {"frequency_cm-1": 521, "symmetry": "Au", "relative_intensity": 21, "raman_active": false, "kinetic_energy": "O 61%, P 39%", "motion": "bends P₂O₇ groups"}, {"frequency_cm-1": 533, "symmetry": "Ag", "relative_intensity": null, "raman_active": true, "kinetic_energy": "O 72%, P 27%", "motion": "bends P₂O₇ groups"}, {"frequency_cm-1": 541, "symmetry": "Au", "relative_intensity": 3, "raman_active": false, "kinetic_energy": "O 74%, P 26%", "motion": "bends P₂O₇ groups"}, {"frequency_cm-1": 543, "symmetry": "Au", "relative_intensity": 4, "raman_active": false, "kinetic_energy": "O 75%, P 24%", "motion": "bends PO₄ groups"}, {"frequency_cm-1": 543, "symmetry": "Ag", "relative_intensity": null, "raman_active": true, "kinetic_energy": "O 75%, P 24%", "motion": "bends P₂O₇ groups"}, {"frequency_cm-1": 556, "symmetry": "Ag", "relative_intensity": null, "raman_active": true, "kinetic_energy": "O 75%, P 24%", "motion": "bends PO₄ groups"}, {"frequency_cm-1": 563, "symmetry": "Au", "relative_intensity": 5, "raman_active": false, "kinetic_energy": "O 79%, P 20%", "motion": "bends PO₄ groups"}, {"frequency_cm-1": 575, "symmetry": "Ag", "relative_intensity": null, "raman_active": true, "kinetic_energy": "O 81%, P 18%", "motion": "bends PO₄ groups"}, {"frequency_cm-1": 576, "symmetry": "Au", "relative_intensity": 2, "raman_active": false, "kinetic_energy": "O 77%, P 22%", "motion": "bends P₂O₇ groups"}, {"frequency_cm-1": 584, "symmetry": "Ag", "relative_intensity": null, "raman_active": true, "kinetic_energy": "O 76%, P 23%", "motion": "bends P₂O₇ groups"}, {"frequency_cm-1": 602, "symmetry": "Ag", "relative_intensity": null, "raman_active": true, "kinetic_energy": "O 73%, P 26%", "motion": "bends PO₄ groups"}, {"frequency_cm-1": 603, "symmetry": "Au", "relative_intensity": 15, "raman_active": false, "kinetic_energy": "O 72%, P 27%", "motion": "bends PO₄ groups"}, {"frequency_cm-1": 625, "symmetry": "Au", "relative_intensity": 0, "raman_active": false, "kinetic_energy": "O 71%, P 29%", "motion": "bends P₂O₇ groups"}, {"frequency_cm-1": 626, "symmetry": "Ag", "relative_intensity": null, "raman_active": true, "kinetic_energy": "O 71%, P 28%", "motion": "bends P₂O₇ groups"}, {"frequency_cm-1": 742, "symmetry": "Au", "relative_intensity": 10, "raman_active": false, "kinetic_energy": "O 56%, P 44%", "motion": "stretches P–O symmetrically"}, {"frequency_cm-1": 747, "symmetry": "Ag", "relative_intensity": null, "raman_active": true, "kinetic_energy": "O 58%, P 42%", "motion": "stretches P–O symmetrically"}, {"frequency_cm-1": 896, "symmetry": "Ag", "relative_intensity": null, "raman_active": true, "kinetic_energy": "O 77%, P 23%", "motion": "stretches P–O"}, {"frequency_cm-1": 900, "symmetry": "Au", "relative_intensity": 100, "raman_active": false, "kinetic_energy": "O 79%, P 21%", "motion": "stretches P–O antisymmetrically"}, {"frequency_cm-1": 939, "symmetry": "Au", "relative_intensity": 3, "raman_active": false, "kinetic_energy": "O 95%", "motion": "stretches P–O"}, {"frequency_cm-1": 945, "symmetry": "Ag", "relative_intensity": null, "raman_active": true, "kinetic_energy": "O 97%", "motion": "stretches P–O symmetrically"}, {"frequency_cm-1": 973, "symmetry": "Au", "relative_intensity": 51, "raman_active": false, "kinetic_energy": "O 63%, P 37%", "motion": "stretches P–O antisymmetrically"}, {"frequency_cm-1": 982, "symmetry": "Ag", "relative_intensity": null, "raman_active": true, "kinetic_energy": "O 70%, P 30%", "motion": "stretches P–O antisymmetrically"}, {"frequency_cm-1": 999, "symmetry": "Ag", "relative_intensity": null, "raman_active": true, "kinetic_energy": "O 84%, P 16%", "motion": "stretches P–O"}, {"frequency_cm-1": 1001, "symmetry": "Au", "relative_intensity": 9, "raman_active": false, "kinetic_energy": "O 96%", "motion": "stretches P–O"}, {"frequency_cm-1": 1005, "symmetry": "Ag", "relative_intensity": null, "raman_active": true, "kinetic_energy": "O 57%, P 43%", "motion": "stretches P–O antisymmetrically"}, {"frequency_cm-1": 1012, "symmetry": "Au", "relative_intensity": 72, "raman_active": false, "kinetic_energy": "O 59%, P 41%", "motion": "stretches P–O antisymmetrically"}, {"frequency_cm-1": 1018, "symmetry": "Au", "relative_intensity": 67, "raman_active": false, "kinetic_energy": "O 70%, P 30%", "motion": "stretches P–O"}, {"frequency_cm-1": 1046, "symmetry": "Ag", "relative_intensity": null, "raman_active": true, "kinetic_energy": "O 67%, P 33%", "motion": "stretches P–O antisymmetrically"}, {"frequency_cm-1": 1053, "symmetry": "Ag", "relative_intensity": null, "raman_active": true, "kinetic_energy": "O 73%, P 27%", "motion": "stretches P–O"}, {"frequency_cm-1": 1071, "symmetry": "Au", "relative_intensity": 69, "raman_active": false, "kinetic_energy": "O 64%, P 36%", "motion": "stretches P–O"}, {"frequency_cm-1": 1076, "symmetry": "Ag", "relative_intensity": null, "raman_active": true, "kinetic_energy": "O 57%, P 43%", "motion": "stretches P–O antisymmetrically"}, {"frequency_cm-1": 1088, "symmetry": "Au", "relative_intensity": 30, "raman_active": false, "kinetic_energy": "O 57%, P 42%", "motion": "stretches P–O antisymmetrically"}, {"frequency_cm-1": 1107, "symmetry": "Ag", "relative_intensity": null, "raman_active": true, "kinetic_energy": "O 59%, P 41%", "motion": "stretches P–O antisymmetrically"}, {"frequency_cm-1": 1130, "symmetry": "Au", "relative_intensity": 17, "raman_active": false, "kinetic_energy": "O 61%, P 39%", "motion": "stretches P–O antisymmetrically"}, {"frequency_cm-1": 1172, "symmetry": "Ag", "relative_intensity": null, "raman_active": true, "kinetic_energy": "O 56%, P 44%", "motion": "stretches P–O antisymmetrically"}, {"frequency_cm-1": 1173, "symmetry": "Au", "relative_intensity": 45, "raman_active": false, "kinetic_energy": "O 57%, P 43%", "motion": "stretches P–O antisymmetrically"}, {"frequency_cm-1": 1185, "symmetry": "Au", "relative_intensity": 39, "raman_active": false, "kinetic_energy": "O 58%, P 42%", "motion": "stretches P–O antisymmetrically"}, {"frequency_cm-1": 1200, "symmetry": "Ag", "relative_intensity": null, "raman_active": true, "kinetic_energy": "O 58%, P 42%", "motion": "stretches P–O antisymmetrically"}]}, "structure": {"cell": {"a": 6.491, "b": 8.691, "c": 8.882, "alpha": 109.42, "beta": 93.3, "gamma": 103.71}, "sites": [["Na", "2i", 0.0972, 0.3209, 0.4363], ["Na", "2i", 0.1346, 0.5041, 0.8645], ["Na", "2i", 0.1931, 0.9085, 0.957], ["Th", "2i", 0.4255, 0.1655, 0.7114], ["P", "2i", 0.0943, 0.8837, 0.2953], ["P", "2i", 0.3546, 0.3623, 0.1294], ["P", "2i", 0.4022, 0.7213, 0.638], ["O", "2i", 0.0029, -0.0039, 0.7587], ["O", "2i", 0.093, 0.2382, 0.6659], ["O", "2i", 0.1228, 0.3583, 0.1066], ["O", "2i", 0.2008, 0.5986, 0.6473], ["O", "2i", 0.2081, 0.7801, 0.1656], ["O", "2i", 0.2723, 0.973, 0.4442], ["O", "2i", 0.3895, 0.3196, 0.2922], ["O", "2i", 0.4133, 0.2207, 0.9968], ["O", "2i", 0.413, 0.903, 0.7455], ["O", "2i", 0.4403, 0.7022, 0.4669], ["O", "2i", 0.4873, 0.4662, 0.8386]], "relaxed_in": "r²SCAN", "starting_structure": "a calculated one from the Materials Project"}, "ground_state": {"method": "r²SCAN", "program": "dft", "energy_above_hull_meV_per_atom": 0, "magnetic_order": "none"}, "notes_on_the_results": {"notes": ["The Born charges, as means over directions and each element's atoms, are 1.16 for Na, 5.47 for Th, 3.49 for P and −1.76 for O. A line's dipole needn't follow from the mean Born charges, since their principal values run from 2.49 to 4.43 for P and from −3.40 to −0.88 for O."]}, "run_times": {"this_property": ["r²SCAN DFPT Γ-point phonons, permittivity and Born charges with their ground state (36 atoms, 36 k-points, further k-points of its own for the field's response): 2.4 min on 16 vCPUs (Intel Xeon)."]}}